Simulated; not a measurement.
{"formula": "WTe2", "space_group": "P-6m2", "property": "lattice thermal conductivity", "of": {"temperature_K": 600}, "method": {"name": "the phonons' Boltzmann equation with three-phonon, four-phonon and isotope scattering, and wave-like tunnelling between branches, on forces from r²SCAN+rVV10", "program": "The DFT code, phono3py 4.13 and FourPhonon 1.3, with our own scripts for the force constants", "known_error": "In our test of r²SCAN+rVV10 near 300 K on 14 crystals of layers or chains, and none of molecules, it was typically a factor of 1.4 from the measured value, and mostly too high."}, "notes": ["The conductivity is a mean over directions, for the perfect lattice as it is at 0 K, whether or not that survives to this temperature.", "The force constants were fitted to the forces in 90 randomly displaced supercells, with Born charges found by perturbation theory with r²SCAN.", "Across weak bonds the value is the least sure: in three layered crystals, other random supercells moved it by 11 to 24%, and the ratio of the best direction to the worst by up to 37%.", "The strongest bonds set the cubic forces' share, which says little of a loosely held atom.", "The carriers' medians are weighted by the heat that each mode carries, and that of the free path needn't be the product of the other two. These medians follow whichever modes still carry the heat, so more scattering can raise them.", "The carriers' speed along a direction is only its part that way, and the figures that name no direction are of the mean.", "Branches are counted from the lowest at each wavevector.", "The phonons' mesh has 675 wavevectors, and a listed mode's share of the heat is that of all its equivalent wavevectors together. The modes nearest Γ also stand for the longer waves that the mesh misses, so their shares, and those of the lowest frequencies, depend on the mesh.", "Tunnelling between branches is in the conductivity, and is left out of the shares of the heat and of the medians.", "The grains' walls are taken to scatter every phonon. The values by axis within one grain include tunnelling.", "An element's sites are numbered in the order in which the structure lists them.", "Wavevectors q are in the reciprocal axes of the conventional cell.", "The values leave out spin–orbit coupling.", "The remaining notes are on the crystal's structure and ground state.", "Without spin–orbit coupling, a narrow gap in r²SCAN+rVV10 of a compound of Sb, Te, Hg or Tl can be too wide as well as too narrow.", "With spin–orbit coupling a gap in r²SCAN+rVV10 is usually too narrow, so it needn't be nearer the real one than the gap without."], "caution": "Some of these results are doubtful; see the notes after them.", "structure": {"cell": {"a": 3.543, "c": 28.902}, "sites": [["W", "1a", 0, 0, 0], ["W", "1d", "1/3", "2/3", 0.5], ["W", "2g", 0, 0, 0.2526], ["Te", "2g", 0, 0, 0.4378], ["Te", "2h", "1/3", "2/3", 0.0622], ["Te", "2i", "2/3", "1/3", 0.1904], ["Te", "2i", "2/3", "1/3", 0.3148]], "relaxed_in": "r²SCAN+rVV10", "starting_structure": "a calculated one from the Open Quantum Materials Database"}, "values": {"conductivity_W_per_m_K": 9.5, "conductivity_by_axis_W_per_m_K": {"a": 14, "b": 14, "c": 0.5}, "isotopically_pure_conductivity_W_per_m_K": 9.6, "conductivity_in_100_nm_grains_W_per_m_K": 5.3, "conductivity_by_axis_within_one_100_nm_grain_W_per_m_K": {"a": 7.8, "b": 7.8, "c": 0.24}, "frequency_below_which_heat_is_carried_in_100_nm_grains_cm-1": {"50%": 53, "90%": 90}, "percent_of_heat_by_the_lowest_three_branches_in_100_nm_grains": 25, "lattice_thermal_diffusivity_mm2_per_s": 6.1, "isochoric_heat_capacity_MJ_per_m3_K": 1.56, "heat_carriers": {"median_free_path_nm": 71, "median_speed_km_per_s": 2.2, "median_lifetime_ps": 29, "percent_of_heat_capacity_that_carries_half_the_heat": 2.3}, "heat_carriers_along_the_best_direction": {"median_speed_km_per_s": 1.8, "median_lifetime_ps": 28, "percent_of_heat_capacity_that_carries_half_the_heat": 1.6}, "heat_carriers_along_the_worst_direction": {"median_speed_km_per_s": 1.2, "median_lifetime_ps": 100, "percent_of_heat_capacity_that_carries_half_the_heat": 0.07}, "frequency_below_which_heat_is_carried_cm-1": {"50%": 46, "90%": 80}, "percent_of_heat_by_frequency_cm-1": {"0 to 20": 10, "20 to 30": 19, "30 to 40": 15, "40 to 50": 17, "50 to 60": 11, "60 to 70": 11, "70 to 80": 6, "80 to 90": 4, "90 to 100": 3, "over 100": 3}, "percent_of_heat_by_branch": {"1": 9, "2": 8, "3": 7, "4": 6, "5": 8, "6": 6, "7 to 36": 55}, "modes_that_carry_the_most_heat": [{"branch": 9, "at": "q = (1/15, 0, 1/3)", "equivalent_wavevectors": 12, "frequency_cm-1": 28, "speed_km_per_s": 3.5, "lifetime_ps": 73, "percent_of_heat": 4.6}, {"branch": 8, "at": "q = (1/15, 0, 0)", "equivalent_wavevectors": 6, "frequency_cm-1": 27, "speed_km_per_s": 3.6, "lifetime_ps": 93, "percent_of_heat": 3.5}, {"branch": 3, "at": "q = (1/15, 0, 1/3)", "equivalent_wavevectors": 12, "frequency_cm-1": 18, "speed_km_per_s": 2.3, "lifetime_ps": 100, "percent_of_heat": 2.7}, {"branch": 10, "at": "q = (1/15, 0, 1/3)", "equivalent_wavevectors": 12, "frequency_cm-1": 29, "speed_km_per_s": 3.5, "lifetime_ps": 66, "percent_of_heat": 2.6}, {"branch": 2, "at": "q = (1/15, 0, 0)", "equivalent_wavevectors": 6, "frequency_cm-1": 18, "speed_km_per_s": 2.4, "lifetime_ps": 120, "percent_of_heat": 1.8}, {"branch": 9, "at": "q = (1/15, 1/15, 1/3)", "equivalent_wavevectors": 12, "frequency_cm-1": 45, "speed_km_per_s": 3.2, "lifetime_ps": 41, "percent_of_heat": 1.6}, {"branch": 11, "at": "q = (1/15, 0, 1/3)", "equivalent_wavevectors": 12, "frequency_cm-1": 30, "speed_km_per_s": 3.0, "lifetime_ps": 33, "percent_of_heat": 1.5}, {"branch": 4, "at": "q = (1/15, 0, 1/3)", "equivalent_wavevectors": 12, "frequency_cm-1": 19, "speed_km_per_s": 2.2, "lifetime_ps": 75, "percent_of_heat": 1.4}], "heat_capacity_weighted_anharmonic_linewidth_percent_of_frequency": 0.8, "cubic_forces_at_classical_thermal_displacements_percent_of_harmonic": 20, "four_phonon_percent_of_heat_carrying_phonons_scattering": 7, "tunnelling_percent_of_conductivity": 1}, "ground_state": {"method": "r²SCAN+rVV10", "program": "dft", "energy_above_hull_meV_per_atom": 40, "magnetic_order": "none"}, "notes_on_the_results": {"notes": ["The conductivity would be 10% higher without four-phonon scattering, and 16% lower in the relaxation-time approximation.", "Our own correction for the longest sound waves, which phono3py's mesh samples poorly, gives 7% of the conductivity.", "By the fitted force constants, the lowest optical mode at Γ is 9 cm⁻¹, moving the atoms mostly perpendicular to c, with 58% of its kinetic energy on Te (42% on Te2 and 10% on Te1) and 42% on W (31% on W1); and the lowest mode of the waves that double the cell, at A, is 5 cm⁻¹, moving the atoms mostly perpendicular to c, with 58% of its kinetic energy on Te (23% on Te1 and 18% on Te4) and 42% on W (25% on W3 and 16% on W2). Under 40 cm⁻¹ the fit can be off by tens of cm⁻¹, and can hide a weak instability. A mode can be low because its atoms are heavy, so these shares needn't show which atom is held most loosely.", "In its harmonic spectrum, by frozen waves, a mode at Γ or on the zone's boundary is too soft, beside the calculation's noise, to be sure of its frequency or that it's real.", "The remaining notes are on the crystal's structure and ground state.", "The crystal lies 40 meV per atom above another structure of this formula, one from the Materials Project in space group Pmn2_1."]}, "run_times": {"this_property": ["Drawing of randomly displaced supercells: 1 s on 4 vCPUs (Intel Xeon).", "r²SCAN+rVV10 single point, 94 runs: from 10 s (36 atoms, 10 k-points) to 34 s (60 atoms, 10 k-points) on 16 vCPUs (AMD EPYC), summing to 32 min.", "r²SCAN DFPT permittivity and Born charges with their ground state (12 atoms, 162 k-points, further k-points of its own for the field's response): 62 s on 16 vCPUs (AMD EPYC).", "phono3py and FourPhonon, phonon Boltzmann transport with three-phonon scattering and randomly sampled four-phonon processes, after a fit of force constants to given forces (12 atoms, 675 three-phonon q-points): 3.8 min on 16 vCPUs (AMD EPYC).", "Together these used 9.9 vCPU-hours."]}}